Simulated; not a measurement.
{"formula": "HoPSe4", "space_group": "P-1", "property": "effective masses", "method": {"name": "r²SCAN+rVV10 without spin–orbit coupling or phonons, as the bare bands' conductivity masses, averaged over each edge's carriers at 300 K", "program": "Our DFT code and BoltzTraP2 26.3.1", "known_error": "We have no test with 4f electrons in the core, and in our tests against HSE06 with spin–orbit coupling, r²SCAN's mean masses were 8% off for the electrons of 12 semiconductors and 13% off for the holes of nine, which were mostly too light."}, "notes": ["A carrier's mass is the harmonic mean over directions.", "The distance to the next band is the least at one k-point, among the states within 0.1 eV of the edge.", "Real 4f levels, which are left out, can lie within the gap, and then take the place of a band edge.", "Coordinates of k are in the reciprocal axes of the conventional cell.", "The remaining notes are on the crystal's structure and ground state.", "Ho is calculated as trivalent, with its 4f electrons held in the core, so their moment and levels are left out. Its PAW file is pslibrary's, regenerated with an added f projector that was set by agreement with VASP.", "The gap in r²SCAN+rVV10 is typically 20 to 30% too narrow, by our tests."], "structure": {"cell": {"a": 6.638, "b": 6.844, "c": 7.12, "alpha": 85.53, "beta": 87.93, "gamma": 83}, "sites": [["Ho", "2i", 0.2066, 0.2051, 0.0642], ["P", "2i", 0.3057, 0.7633, 0.7982], ["Se", "2i", 0.0837, 0.0295, 0.736], ["Se", "2i", 0.1119, 0.5263, 0.7617], ["Se", "2i", 0.3882, 0.7705, 0.0982], ["Se", "2i", 0.4263, 0.2578, 0.3846]], "relaxed_in": "r²SCAN+rVV10", "starting_structure": "a calculated one from the Open Quantum Materials Database"}, "values": {"electron_mass_mₑ": 0.74, "electron_masses_by_direction_mₑ": {"at 9° from [110]": 0.51, "at 18° from [1−10]": 0.62, "at 18° from the normal to the ab plane": 2.3}, "electron_mass_within_layers_mₑ": 0.57, "electron_density_of_states_mass_mₑ": 1.3, "effective_density_of_conduction_states_at_300_K_per_cm3": 3.5e+19, "conduction_bottom_at": "near k = (0.07, 0.01, 0.3)", "distance_to_the_next_conduction_band_eV": 0.59, "hole_mass_mₑ": 1.5, "hole_masses_by_direction_mₑ": {"at 4° from the normal to the ac plane": 0.85, "at 5° from c": 1.8, "at 5° from the normal to the bc plane": 4.2}, "hole_mass_within_layers_mₑ": 1.4, "hole_density_of_states_mass_mₑ": 2.8, "effective_density_of_valence_states_at_300_K_per_cm3": 1.2e+20, "valence_top_at": "near k = (−0.35, 0.04, 0.14)", "distance_to_the_next_valence_band_eV": 0.08}, "ground_state": {"method": "r²SCAN+rVV10", "program": "our DFT code", "energy_above_hull_meV_per_atom": 0, "magnetic_order_without_4f_moments": "none"}, "run_times": {"this_property": ["Our DFT code, r²SCAN+rVV10 single point with band energies, 5 runs (12 atoms, 36 k-points): from 20 s (bands at 262 k-points) to 40 s (bands at 320 k-points) on 16 vCPUs (Intel Xeon), summing to 2.3 min.", "Our DFT code, r²SCAN+rVV10 single point with band energies (12 atoms, 36 k-points, bands at 2 k-points): 22 s on 4 vCPUs (Intel Xeon).", "BoltzTraP2, band interpolation and Boltzmann transport (12 atoms, 5 bands, 587 irreducible k-points): 6 s on 4 vCPUs (Intel Xeon).", "Together these used 39 vCPU-minutes."]}}